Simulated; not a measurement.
{"formula": "Li8N2Se", "space_group": "I4_1md", "property": "point defect", "of": {"defect": "O on N's site"}, "method": {"name": "HSE06 supercell at one k-point, with the atoms held where r²SCAN left them after a search in PBEsol, and corrected for its size", "program": "VASP 6.6.1, with our DFT code for the band gap and the permittivities, and pydefect 0.10.1 for the correction"}, "notes": ["Charges from +1 to −1 were calculated, in a supercell of 88 atoms whose images lie 9.9 Å apart. There, at one mean-value k-point, away from Γ, VASP relaxed eleven defect structures with PBEsol, and then, with r²SCAN, the best at each charge that the defect held. A relaxation stops, often at its first step in the second functional, once it is predicted to gain under 4 meV more in the first or 8 meV in the second, and that gain is counted. One that runs out of steps may have up to 50 meV left. The size correction (after Kumagai and Oba) uses a static permittivity of 18.5 to 18.6 by axis.", "Only the nearest neighbours are listed, so longer bonds may be left out.", "The remaining notes are on the crystal's structure and ground state.", "The gap in r²SCAN is typically 20 to 30% too narrow, by our tests."], "caution": "Some of these results are doubtful; see the notes after them.", "structure": {"cell": {"a": 7.02, "c": 9.897}, "sites": [["Li", "4a", 0, 0, 0], ["Li", "4a", 0, 0, 0.4229], ["Li", "8b", 0, 0.1533, 0.1935], ["Li", "16c", 0.1881, 0.2353, 0.5584], ["N", "8b", 0, 0.2685, 0.3841], ["Se", "4a", 0, 0, 0.7349]], "relaxed_in": "r²SCAN", "starting_structure": "a calculated one from the Materials Project"}, "values": {"host_band_gap_eV": 3.0, "stable_charges": [1, 0], "further_charges_may_be_stable": true, "transition_levels": [{"charges": "+1/0", "above_valence_band_eV": null, "below_conduction_band_eV": null}]}, "ground_state": {"method": "r²SCAN", "program": "our DFT code", "energy_above_hull_meV_per_atom": 0, "magnetic_order": "none"}, "notes_on_the_results": {"notes": ["VASP then ran HSE06 on two of the defect's structures and on the perfect cell, with the atoms held. Those are the states that were stable in r²SCAN or might become so, and the hybrid hasn't tested any other charge. The valence-band top is the perfect cell's highest level, moved by r²SCAN's step from its k-point to the true top, and the gap of 3.0 eV is HSE06's by our DFT code.", "As the Fermi level rises through the gap, the defect's charge goes from +1 to 0. (+1/0) isn't settled: at a charge of 0, the search for a trapped electron found only one that has at most a quarter of its orbital on any one atom, and whose depth this method can't give. Such a carrier can still be a small polaron that one atom shares with its neighbours. By r²SCAN or r²SCAN+rVV10, with the self-interaction taken out, most that we examined had over two thirds of their orbital on seven atoms. It isn't known whether the defect can turn negative.", "Counting from the valence-band top, the study from r²SCAN's energies, in the same gap, has (+1/0) not settled.", "At a charge of +1, it has 7 Li at 1.91 to 2.12 Å, where N had 9 Li at 1.92 to 2.18 Å (of which 2 Li are now 2.59 Å away).", "These further numbers aren't settled. By HSE06's own states, at +1 and 0, (+1/0) lies 0.01 eV inside the conduction band.", "HSE06 often makes so wide a gap too narrow, by a few tenths of an eV or, in the widest, by over 2 eV, so levels may lie further from one edge or both than is given, and one just inside the true gap may be missed."], "on_the_method": {"known_error": "Twenty donors' levels were 0.13 eV from measured ones on average, but the eight deeper than 0.1 eV were 0.3 off and the worst 1.2."}}, "run_times": {"this_property": ["Our DFT code, r²SCAN single point (22 atoms, 75 k-points): 10 s on 4 vCPUs (Intel Xeon).", "Our DFT code, HSE06 single point with band energies (22 atoms, 75 k-points, bands at 4 k-points): 1.8 min on 16 vCPUs (Intel Xeon).", "Our DFT code, r²SCAN single point with band energies (22 atoms, 75 k-points, bands at 4 k-points): 12 s on 4 vCPUs (Intel Xeon).", "Our DFT code, r²SCAN DFPT Γ-point phonons, permittivity and Born charges with their ground state (22 atoms, 75 k-points, further k-points of its own for the field's response): 41 s on 16 vCPUs (AMD EPYC).", "pydefect, finite-size charge corrections, 15 runs: 3 to 6 s each on 4 vCPUs, summing to 48 s.", "Its runs, timed or not, include those on the perfect crystal, and the semilocal search for the defect's structures."]}}